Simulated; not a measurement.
{"formula": "C26H20MnN10O4S2", "space_group": "P-1", "property": "magnetic ground state among collinear orders", "method": {"name": "r²SCAN+rVV10", "program": "dft", "known_error": "On insulators without a U in our tests, it told rightly whether a magnet has a net moment or is an antiferromagnet in 124 of 135, missed measured ordered moments by 0.4 μB on average, and gave an order to 9 of 22 that really have none. Its competing phases and elements may have used any of our builds. Put on one zero, their energies agreed within 0.13 meV per atom in nine of ten, but about one magnetic run in fifty ended in another state."}, "notes": ["The moments are spins alone, and a site's is that within a sphere whose radius is about 0.4 of its atom's shortest bond.", "Without a U, the gap in r²SCAN+rVV10 of a compound with moments on an open d shell can be several times too narrow."], "caution": "Some of these results are doubtful; see the notes after them.", "values": {"magnetic_order": "ferromagnetic", "kind_of_order_is_decided_in_this_method": false, "net_moment_μB_per_formula_unit": 5.0, "magnetisation_T": 0.088, "site_moments_μB": {"Mn": 4.13}, "list_of_orders": [{"order": "spins opposed in none of the Mn–Mn pairs at 7.43 Å, all at 8.45 Å and all at 11.32 Å", "energy_meV_per_magnetic_atom": -0.1}, {"order": "spins opposed in none of the Mn–Mn pairs at 7.43 Å, all at 8.45 Å and none at 11.32 Å", "energy_meV_per_magnetic_atom": -0.1}, {"order": "spins opposed in all of the Mn–Mn pairs at 7.43 Å, all at 8.45 Å and none at 11.32 Å", "energy_meV_per_magnetic_atom": -0.1}, {"order": "spins opposed in all of the Mn–Mn pairs at 7.43 Å, all at 8.45 Å and all at 11.32 Å", "energy_meV_per_magnetic_atom": 0.0}, {"order": "parallel spins", "energy_meV_per_magnetic_atom": 0}]}, "structure": {"cell": {"a": 7.429, "b": 8.452, "c": 11.327, "alpha": 94.24, "beta": 109.17, "gamma": 94.61}, "sites": [["Mn", "1a", 0, 0, 0], ["C", "2i", 0.1264, 0.8431, 0.7769], ["C", "2i", 0.1071, 0.8244, 0.2574], ["C", "2i", 0.1326, 0.6698, 0.0897], ["C", "2i", 0.1628, 0.7059, 0.3358], ["C", "2i", 0.1869, 0.544, 0.16], ["C", "2i", 0.2031, 0.5622, 0.2866], ["C", "2i", 0.2666, 0.437, 0.3658], ["C", "2i", 0.3161, 0.4209, 0.7359], ["C", "2i", 0.3355, 0.3191, 0.5314], ["C", "2i", 0.3394, 0.3985, 0.8595], ["C", "2i", 0.3558, 0.2989, 0.6609], ["C", "2i", 0.4186, 0.1609, 0.7138], ["C", "2i", 0.438, 0.151, 0.8392], ["O", "2i", 0.2814, 0.1435, 0.0966], ["O", "2i", 0.2722, 0.4562, 0.4863], ["N", "2i", 0.116, 0.88, 0.8769], ["N", "2i", 0.0916, 0.8076, 0.136], ["N", "2i", 0.3273, 0.3024, 0.3399], ["N", "2i", 0.372, 0.2257, 0.4471], ["N", "2i", 0.3987, 0.2665, 0.9114], ["H", "2i", 0.0748, 0.9371, 0.2936], ["H", "2i", 0.1226, 0.6633, -0.0082], ["H", "2i", 0.1774, 0.7265, 0.4338], ["H", "2i", 0.2174, 0.4347, 0.1178], ["H", "2i", 0.316, 0.2013, 0.1805], ["H", "2i", 0.2683, 0.5309, 0.6992], ["H", "2i", 0.3447, 0.2, 0.0447], ["H", "2i", 0.3103, 0.4915, 0.9201], ["H", "2i", 0.4518, 0.0639, 0.6593], ["H", "2i", 0.4887, 0.0461, 0.8834], ["S", "2i", 0.1398, 0.7975, 0.6395]], "relaxed_in": "r²SCAN+rVV10", "starting_structure": "a measured one from the Crystallography Open Database"}, "ground_state": {"method": "r²SCAN+rVV10", "program": "dft", "energy_above_hull_meV_per_atom": 257}, "notes_on_the_results": {"notes": ["By their coarse meshes of k-points, the list's energies can be several meV off.", "Its volume ends 8% smaller and its cell's a ends 7% shorter than in the measured structure from which it began. The calculation leaves out thermal and zero-point expansion.", "The magnetic order is undecided, since the lowest states are too close to rank with confidence. One of them has opposed spins and no net moment, and the values are for another. The spins lie 7.4 Å or more apart and hardly couple, so they would be paramagnetic at all but the lowest temperatures.", "No state is clearly lower than this one, of those found from eight collinear starts. The list's distances and energies, per Mn, are from rougher runs with fewer k-points, on the structure relaxed from parallel spins. With the full k-points, and relaxed only where that promised a gain, the best other state lies 0.1 meV per Mn lower. That is so slight that parallel spins are shown by convention. The list leaves out further states, from 0.0 up.", "Other spin states of Mn were relaxed from the one that is given, of a net 5 μB per Mn, with any net moment held. They kept its symmetry, so another distortion could lower them. The state of 3 μB lies 503 meV per Mn higher, and has no gap, so it may well need such a distortion. Holding a net 1 μB per Mn in place of 5 costs 1.8 eV with no atom moved, so that wasn't relaxed."]}}